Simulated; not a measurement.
{"material": "amorphous SiO₂/largely crystalline HfO₂ with an oxide layer of 75% Zr and 25% Ti", "family": "dipole layers between amorphous silica and largely crystalline hafnia", "design": {"dopant": "Zr", "codopant": "Ti", "share": 25}, "added_cations_1e14_per_cm2": {"Ti": 1.81, "Zr": 5.44}, "method": "Learned potentials made this structure. NEP89 quenched the two films, and PET-MAD relaxed them, and then, with every mass set to 25 u, melted the middle of the stack at 5000 K, held it at 3200 K for 4.5 ps, cooled it to 1400 K in 9 ps and then to 100 K, and relaxed it. r²SCAN at 500 eV (PAW, Γ point, dipole correction) then relaxed it for up to 12 steps, towards 0.12 eV/Å. Atoms tagged 0 stayed where the potentials put them, and those tagged 2 moved as one body. The undoped stacks' and crystalline oxides' values were calculated beforehand in the DFT code, with the same PAW files. A threshold shift is the vacuum step of a blank, which is the same stack with a layer of HfO₂, less this stack's.", "check_against_measurements": "This method missed its check: for six elements, differences between mean shifts were 0.32 V off, where 0.25 was allowed and predicting no change gives 0.44. That supports a large change's direction, and not its size. The other quantities are unchecked. Measured with Ti alone, in other stacks: about +0.25 V for 1 nm of its oxide (Maeng et al., Applied Physics Letters 96, 082905, 2010). No measured shift was compared for Zr.", "limits": "There is no silicon channel, gate metal or fixed charge, and the layer was put at the interface by hand. The potentials have no explicit long-range electrostatics. PET-MAD's energies favour large dipoles more than r²SCAN's do, so it probably exaggerates differences between layers. The slab's free faces can set its gap. The melt's height is fixed by an assumed volume for each oxide, which the added thickness mostly repeats.", "note": "This is one small glass. Its step scatters from glass to glass by 0.6 to 1.2 V, depending on the layer, so only the mean of many is a prediction. A state's shares are as the DFT code divides it among the atoms, and another division would give other shares.", "zero_of_the_shifts": "The blank only adds HfO₂ to HfO₂, which should shift nothing, yet its vacuum step lies 0.26 ± 0.05 V from that of the stack with no layer, for an unknown cause. So the zero of these shifts is unsure by about that much, and those from the blank were mostly more negative than the measured ones. This layer's mean shift is negative from the blank and positive from the stack with no layer, so the calculation doesn't show which way it moves a threshold.", "threshold_shift_of_all_cells_V": {"mean": -0.047, "standard_error": 0.061, "cells": 127, "mean_from_the_stack_with_no_layer": 0.218}, "r2SCAN": {"vacuum_step_hafnia_less_silica_eV": -2.171, "slab_gap_eV": 3.182, "highest_filled_state_shares": {"Si": 0.04, "O": 0.95, "Hf": 0.0, "Ti": 0.0, "Zr": 0.0}, "lowest_empty_state_shares": {"Si": 0.0, "O": 0.21, "Hf": 0.02, "Ti": 0.7, "Zr": 0.07}, "threshold_shift_V": 0.331, "largest_force_left_eV_per_angstrom": 0.117, "dopants": {"Ti": {"effective_coordination_number": 4.16, "oxygen_bond_angstrom": 1.884, "share_of_its_oxygens_on_Si": 0.22, "share_of_its_oxygens_on_Hf": 0.67}, "Zr": {"effective_coordination_number": 5.06, "oxygen_bond_angstrom": 2.069, "share_of_its_oxygens_on_Si": 0.38, "share_of_its_oxygens_on_Hf": 0.62}}, "Si_O_Si_bridges": 40, "oxygens_on_one_Si": 16, "O_O_bonds": 0}, "structure_from_the_learned_potentials": {"cell_angstrom": [10.5, 10.5, 29.0], "elements": "Si O O O O Si Si O O O Si O Si O O Si Si O Si Si O O O O O O O Si O O Si O O O O O O O Si O Si Si O O Si O Si O O O O Si O O O O Si O O O Si O O Si O O Si O O Si Si Si O O O O Hf O O Hf Hf O O O O O Hf O O O O O Hf O O O Hf O O O O O O Hf O O Hf Hf Hf O O O O O Hf O O Hf Hf Hf O O Hf O O Hf O O O O Hf Hf O O Hf O Hf O Hf Hf O Hf Hf O O O Ti O O O O Zr Zr Ti Zr O O O O O O O Zr O Zr O O Zr", "tags": "111110100100100011010101010011010011110010011010100100100001111001011011112111211211121112121122212211112122121221111112222221212122112222122222111111111111111111111111", "positions_angstrom": [[6.02, 9.153, 15.523], [5.942, 2.383, 9.488], [2.722, 8.843, 10.964], [7.556, 0.978, 13.487], [10.316, 7.504, 13.259], [1.683, 9.349, 5.843], [9.437, 6.351, 9.518], [3.358, 4.165, 8.439], [4.925, 0.256, 5.6], [9.141, 7.176, 10.837], [9.61, 0.079, 6.027], [5.833, 0.377, 8.067], [4.866, 2.222, 10.7], [0.012, 7.313, 8.719], [5.95, 8.423, 5.271], [5.747, 9.278, 8.337], [7.513, 2.109, 9.805], [2.202, 3.14, 13.441], [7.364, 8.308, 6.115], [6.744, 4.008, 11.997], [2.105, 6.207, 7.686], [9.904, 4.86, 9.961], [8.967, 1.576, 5.849], [8.93, 10.491, 18.402], [4.511, 8.769, 7.392], [5.276, 8.868, 9.839], [7.072, 8.589, 7.698], [4.584, 9.181, 5.798], [7.717, 0.67, 10.541], [7.981, 8.61, 12.48], [1.116, 0.447, 8.148], [6.915, 5.617, 12.065], [8.209, 4.13, 6.539], [3.106, 8.949, 5.12], [6.984, 5.147, 16.498], [0.169, 5.07, 12.497], [7.788, 3.286, 10.941], [5.142, 0.914, 11.621], [8.014, 2.541, 6.771], [8.266, 6.064, 8.44], [9.502, 8.197, 12.033], [0.682, 6.831, 7.314], [0.907, 7.991, 6.236], [0.052, 9.335, 11.575], [4.042, 7.964, 10.549], [1.533, 2.036, 8.133], [7.134, 2.214, 14.448], [8.243, 2.182, 8.343], [1.834, 5.059, 10.328], [2.145, 10.183, 7.155], [6.48, 2.259, 6.363], [1.502, 9.926, 11.12], [10.131, 0.107, 7.585], [10.202, 5.732, 6.658], [5.501, 0.322, 18.282], [7.892, 6.78, 5.946], [8.597, 5.654, 6.89], [3.987, 2.076, 7.173], [8.492, 9.428, 5.707], [6.56, 7.494, 15.59], [1.228, 2.059, 12.673], [3.675, 6.671, 9.636], [0.642, 2.838, 11.347], [5.31, 1.259, 6.804], [0.48, 10.253, 5.149], [3.458, 2.086, 9.896], [3.064, 2.584, 8.371], [1.242, 10.461, 9.641], [4.774, 7.564, 11.934], [2.675, 5.5, 9.006], [0.521, 4.427, 11.054], [0.032, 5.998, 13.802], [3.434, 4.763, 16.326], [7.217, 7.906, 20.062], [1.952, 9.222, 22.067], [7.215, 5.326, 20.031], [8.461, 6.561, 16.342], [9.229, 5.732, 14.74], [8.951, 9.222, 22.065], [4.541, 1.296, 16.579], [1.831, 6.916, 19.82], [3.702, 8.896, 23.879], [3.611, 5.387, 20.212], [2.955, 2.149, 15.768], [5.261, 5.504, 18.232], [1.948, 1.249, 21.865], [0.201, 4.037, 18.544], [1.811, 5.65, 18.195], [5.73, 1.922, 15.182], [5.451, 3.97, 22.065], [9.016, 2.907, 18.144], [8.952, 3.974, 22.068], [5.459, 1.584, 19.835], [7.179, 2.638, 19.811], [3.701, 1.203, 23.819], [0.2, 6.455, 23.83], [3.703, 10.335, 22.349], [8.261, 2.338, 15.594], [7.202, 6.454, 23.825], [1.953, 3.974, 22.064], [0.163, 5.375, 20.183], [7.163, 0.145, 20.25], [7.163, 9.822, 16.425], [5.422, 6.83, 19.772], [0.204, 3.644, 23.878], [8.561, 7.983, 17.926], [5.451, 7.749, 23.455], [0.2, 10.337, 22.35], [7.155, 9.467, 18.515], [7.2, 3.644, 23.88], [0.058, 7.92, 19.684], [0.201, 8.897, 23.878], [8.949, 1.25, 21.868], [1.968, 3.077, 18.362], [3.661, 4.163, 18.588], [5.273, 2.902, 17.959], [3.765, 2.691, 20.056], [9.033, 1.452, 19.751], [8.873, 6.774, 19.748], [8.951, 7.75, 23.456], [8.953, 6.501, 21.871], [3.703, 6.454, 23.827], [5.451, 2.498, 23.455], [5.449, 1.249, 21.869], [0.201, 1.204, 23.821], [2.022, 1.448, 19.71], [7.2, 8.895, 23.879], [5.501, 8.235, 18.282], [5.449, 6.497, 21.871], [3.869, 7.292, 16.297], [8.952, 2.498, 23.454], [1.95, 7.751, 23.459], [0.198, 2.658, 20.011], [3.622, 7.888, 19.941], [0.202, 5.089, 22.356], [5.452, 9.22, 22.063], [3.702, 5.087, 22.354], [7.202, 1.202, 23.826], [10.44, 9.118, 17.824], [7.202, 5.086, 22.353], [1.95, 6.501, 21.874], [1.952, 2.498, 23.451], [7.203, 10.336, 22.352], [3.701, 3.644, 23.879], [0.251, 0.105, 16.557], [7.068, 3.521, 13.513], [5.123, 5.943, 16.058], [2.871, 0.629, 17.965], [1.868, 0.655, 12.127], [9.036, 5.469, 18.059], [0.609, 3.52, 16.19], [10.129, 1.775, 15.708], [6.771, 10.378, 12.145], [2.247, 3.652, 15.219], [6.168, 7.079, 13.174], [5.123, 5.768, 14.308], [0.133, 1.682, 13.822], [0.386, 0.159, 20.065], [5.9, 9.204, 13.892], [0.036, 7.517, 16.473], [3.705, 0.053, 20.235], [5.201, 3.556, 11.61], [7.212, 4.102, 18.325], [4.59, 9.791, 16.121], [3.771, 9.359, 18.427], [1.404, 5.784, 14.704], [1.958, 8.36, 18.009], [1.99, 6.707, 16.449]]}, "structure_after_r2SCAN": {"cell_angstrom": [10.5, 10.5, 29.0], "elements": "Si O O O O Si Si O O O Si O Si O O Si Si O Si Si O O O O O O O Si O O Si O O O O O O O Si O Si Si O O Si O Si O O O O Si O O O O Si O O O Si O O Si O O Si O O Si Si Si O O O O Hf O O Hf Hf O O O O O Hf O O O O O Hf O O O Hf O O O O O O Hf O O Hf Hf Hf O O O O O Hf O O Hf Hf Hf O O Hf O O Hf O O O O Hf Hf O O Hf O Hf O Hf Hf O Hf Hf O O O Ti O O O O Zr Zr Ti Zr O O O O O O O Zr O Zr O O Zr", "tags": "111110100100100011010101010011010011110010011010100100100001111001011011112111211211121112121122212211112122121221111112222221212122112222122222111111111111111111111111", "positions_angstrom": [[6.037, 9.034, 15.331], [5.945, 2.367, 9.472], [2.741, 8.776, 10.937], [7.588, 0.881, 13.33], [10.365, 7.384, 13.195], [1.683, 9.349, 5.843], [9.468, 6.292, 9.477], [3.358, 4.165, 8.439], [4.925, 0.256, 5.6], [9.18, 7.034, 10.842], [9.61, 0.079, 6.027], [5.833, 0.377, 8.067], [4.872, 2.198, 10.679], [0.012, 7.313, 8.719], [5.95, 8.423, 5.271], [5.747, 9.278, 8.337], [7.508, 2.05, 9.772], [2.232, 3.062, 13.246], [7.364, 8.308, 6.115], [6.781, 3.94, 11.94], [2.105, 6.207, 7.686], [9.948, 4.769, 9.8], [8.967, 1.576, 5.849], [8.956, 10.35, 18.187], [4.511, 8.769, 7.392], [5.293, 8.859, 9.846], [7.072, 8.589, 7.698], [4.584, 9.181, 5.798], [7.702, 0.576, 10.435], [8.016, 8.509, 12.432], [1.116, 0.447, 8.148], [6.99, 5.543, 11.962], [8.209, 4.13, 6.539], [3.106, 8.949, 5.12], [6.982, 5.038, 16.291], [0.089, 4.904, 12.376], [7.827, 3.192, 10.918], [5.153, 0.879, 11.579], [8.014, 2.541, 6.771], [8.266, 6.064, 8.44], [9.533, 8.096, 11.992], [0.682, 6.831, 7.314], [0.907, 7.991, 6.236], [0.075, 9.233, 11.527], [4.063, 7.921, 10.515], [1.533, 2.036, 8.133], [7.138, 2.093, 14.3], [8.243, 2.182, 8.343], [1.844, 5.077, 10.334], [2.145, 10.183, 7.155], [6.48, 2.259, 6.363], [1.514, 9.843, 11.077], [10.131, 0.107, 7.585], [10.202, 5.732, 6.658], [5.523, 0.166, 18.049], [7.892, 6.78, 5.946], [8.597, 5.654, 6.89], [3.987, 2.076, 7.173], [8.492, 9.428, 5.707], [6.565, 7.372, 15.374], [1.229, 1.989, 12.514], [3.711, 6.646, 9.594], [0.68, 2.739, 11.162], [5.31, 1.259, 6.804], [0.48, 10.253, 5.149], [3.457, 2.08, 9.893], [3.064, 2.584, 8.371], [1.256, 10.414, 9.62], [4.796, 7.471, 11.874], [2.675, 5.5, 9.006], [0.522, 4.334, 10.927], [0.031, 5.846, 13.664], [3.458, 4.619, 16.121], [7.248, 7.764, 19.845], [1.977, 9.077, 21.821], [7.245, 5.178, 19.796], [8.468, 6.44, 16.148], [9.227, 5.566, 14.584], [8.975, 9.077, 21.819], [4.526, 1.154, 16.362], [1.853, 6.78, 19.583], [3.727, 8.75, 23.634], [3.617, 5.243, 19.976], [2.941, 2.001, 15.554], [5.28, 5.334, 18.026], [1.972, 1.104, 21.619], [0.234, 3.892, 18.323], [1.824, 5.506, 17.965], [5.708, 1.76, 14.965], [5.476, 3.825, 21.819], [9.065, 2.752, 17.924], [8.977, 3.829, 21.823], [5.479, 1.43, 19.592], [7.198, 2.499, 19.557], [3.726, 1.058, 23.574], [0.225, 6.31, 23.584], [3.728, 10.19, 22.103], [8.22, 2.204, 15.492], [7.226, 6.309, 23.579], [1.977, 3.828, 21.818], [0.189, 5.236, 19.95], [7.178, 0.014, 20.013], [7.195, 9.687, 16.216], [5.451, 6.681, 19.536], [0.229, 3.499, 23.633], [8.584, 7.848, 17.711], [5.476, 7.604, 23.209], [0.225, 10.192, 22.104], [7.178, 9.328, 18.294], [7.225, 3.499, 23.635], [0.076, 7.778, 19.463], [0.225, 8.752, 23.632], [8.974, 1.105, 21.623], [1.992, 2.925, 18.144], [3.679, 4.006, 18.366], [5.27, 2.734, 17.713], [3.793, 2.546, 19.827], [9.058, 1.323, 19.511], [8.9, 6.634, 19.518], [8.975, 7.605, 23.21], [8.977, 6.356, 21.625], [3.727, 6.308, 23.581], [5.475, 2.353, 23.209], [5.474, 1.104, 21.623], [0.226, 1.058, 23.576], [2.052, 1.296, 19.47], [7.224, 8.75, 23.634], [5.549, 8.071, 18.048], [5.474, 6.352, 21.626], [3.877, 7.156, 16.123], [8.976, 2.353, 23.209], [1.975, 7.606, 23.213], [0.227, 2.516, 19.792], [3.653, 7.74, 19.689], [0.226, 4.944, 22.11], [5.477, 9.075, 21.817], [3.727, 4.942, 22.108], [7.227, 1.057, 23.58], [10.463, 8.991, 17.599], [7.226, 4.94, 22.108], [1.975, 6.356, 21.628], [1.976, 2.353, 23.205], [7.227, 10.191, 22.106], [3.726, 3.499, 23.633], [0.264, -0.049, 16.307], [7.096, 3.455, 13.454], [5.118, 5.785, 15.862], [2.886, 0.463, 17.739], [1.878, 0.562, 12.086], [9.052, 5.315, 17.832], [0.615, 3.379, 16.008], [10.1, 1.65, 15.532], [6.759, 10.272, 12.007], [2.249, 3.519, 15.029], [6.218, 6.978, 13.066], [5.131, 5.624, 14.124], [0.091, 1.687, 13.643], [0.419, 0.013, 19.821], [5.895, 9.113, 13.72], [0.047, 7.382, 16.264], [3.74, -0.097, 19.994], [5.223, 3.522, 11.588], [7.251, 3.953, 18.082], [4.604, 9.636, 15.938], [3.804, 9.189, 18.168], [1.412, 5.615, 14.53], [1.966, 8.217, 17.792], [1.996, 6.584, 16.236]]}, "run_times": ["melt and quench of 2 cells with the learned potential PET-MAD, 64 runs (168 atoms): 2,771 to 4,837 s each on 4 vCPUs (AMD EPYC, Intel Xeon).", "r²SCAN relaxation, 128 runs (168 atoms): 106 to 725 s each on 16 vCPUs (AMD EPYC, Intel Xeon).", "HSE06 single point, 4 runs (168 atoms): 511 to 561 s each on 16 vCPUs (AMD EPYC)."]}